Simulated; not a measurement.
{"title": "On HfF₄(100) with one added HfF₄ unit, one Hf atom takes 3 HCOO in exchange for the surface's halide", "sort": "ligand exchange", "process": "A model of a step in thermal atomic layer etching. Materials and reagents are varied systematically, so this pair needn't be a known or workable etch.", "surface": "HfF₄(100) with one added HfF₄ unit. The reacting atom is the added Hf. As prepared it has 6 F as neighbours, of which 2 F are terminal. But the starting surface here is a rebuilt form that a search found, 0.09 eV below the prepared one in r²SCAN+rVV10, in which the Hf atom has 6 F as neighbours.", "notation": "Each energy is that of its equation's right side less the left, so it's negative where energy is released. What isn't in square brackets is a gas.", "series": [{"series": "On fluorides and fluorinated surfaces, a metal atom takes 3 HCOO in exchange for the surface's halide", "what_changes": "the surface", "here": "HfF₄(100) with one added HfF₄ unit"}, {"series": "On surfaces of HfF₄, a metal atom takes 3 HCOO in exchange for the surface's halide", "what_changes": "the face or the site", "here": "HfF₄(100) with one added HfF₄ unit"}, {"series": "On HfF₄(100) with one added HfF₄ unit, one Hf atom takes 3 of an anionic ligand in exchange for the surface's halide", "what_changes": "the ligand", "here": "HCOO"}, {"series": "On HfF₄(100) with one added HfF₄ unit, one Hf atom takes one HCOO after another", "what_changes": "their number", "here": 3}], "method": {"slab": "The slab was cut from the crystal, at r²SCAN+rVV10's lattice, as a stoichiometric and nonpolar one whose ending the learned potential PET-MAD chose. Both its sides were relaxed in r²SCAN+rVV10 before its lowest atoms were held. One formula unit was then put on top, in the lowest place that the potential found, as a model of a rough surface. A search with that potential then led to a lower form of its top, which DFT confirmed and relaxed. For this record DFT relaxed all but the 54 held atoms of the slab's 165 (Hf₃₃F₁₃₂), in a periodic cell of 12.51 by 12.51 Å at 104° (1.52 nm²) that is 35 Å high.", "dft": "Plane-wave PAW DFT in our DFT code, with a cutoff of 570 eV (around which the plane waves fade out), the Γ point alone, Gaussian smearing of 0.02 eV and a dipole correction. Each gas is one molecule in a box, at the same cutoff. Structures were converged on r²SCAN+rVV10's own forces, to 0.03 eV/Å unless a doubt says otherwise, by our optimiser, in which a learned potential only chooses the next point. Each energy is then a single point with a search for lower electronic states, magnetic ones included. The values in HSE06-D3(BJ), rev-vdW-DF2, RPBE and ωB97M-V are such single points on r²SCAN+rVV10's structures, and not those methods' own minima or saddles. RPBE has no dispersion term, so can put a state that dispersion binds, as it does a large adsorbed molecule, far too high.", "search": "Each changed surface was searched with the potential PET-MAD-S 1.6, learned from r²SCAN without spin, with D3(BJ) added, in 432 to 480 relaxations from random starts, short hot dynamics, ligands placed anew and hops of anions. Only forms in which every ligand is whole and bonded to the reacting atom, and no other metal atom has moved by over 1.6 Å, were counted. Those counts include a deeper search, from new starts and with more moves of anions, for the surface with 2 HCOO on its Hf atom and 2 F fewer, the surface with 3 HCOO on its Hf atom and 3 F fewer and the surface without its Hf atom and 4 F. The vacancy was also searched without the limit on moves, which gained 0.1 eV at most. More starts were then made from these states' forms and their relatives' (with other ligands, or more or fewer, on this slab or a like one), and most were first relaxed and ranked with a second learned potential. Such a start led DFT to the given form of [the starting surface]. This record's counts and times leave out that ranking, and the starts that weren't kept. Molecules' shapes and spins were searched with the learned potential OrbMol-v2. DFT relaxed the lowest one or few of each, and its own lowest is given. A lower form may exist.", "crystal": "The bulk crystal is HfF₄ in the space group C2/c, relaxed in r²SCAN+rVV10, with a 3×3×4 mesh of k-points."}, "known_errors": ["This sort missed our check against the temperatures at which chlorosilanes and TiCl₄ begin to etch fluoride powders, which tests only an order. Over 17 cases, the energy of an atom's whole removal from one flat face in r²SCAN+rVV10 put 28 of 38 like pairs (74%) in the measured order, where the mark was 75% and chance gives 50%. Those cases rest on seven slabs, and no other ligand or sort of surface was tested.", "A search with twice the effort and another seed led DFT to a form of one of the changed surfaces over 0.1 eV lower in 11 of 46 repeated cases (by up to 1.33 eV). Those repeats were made without any deeper search. On halides, slabs with 1.5 to 2.1 times the atoms changed 12 cases' energies by 0.076 eV on average (2.1% of their mean size), and by at most 0.22. VASP, on the same structures and where it found the same total moments, changed 26 cases' energies by 0.035 eV on average (1.3% of their mean size), and by at most 0.18. A finer k-mesh changed 24 cases' energies by 0.007 eV on average (0.2% of their mean size), and by at most 0.08.", "With two or more ligands on the atom, one search alone can miss a far lower form. ", "Molecules and crystals passed our check of the changes between like cases, against measured or tabulated enthalpies, which include the vibrations that these energies lack. r²SCAN+rVV10's mean errors, with their shares of the enthalpies' mean size, were 0.17 eV (5%) for 19 sublimations of halides, 0.10 eV (9%) for 13 gaseous dimers and adducts, 0.31 eV (33%) for 9 gas reactions that each exchange two to four F for Cl (half of it from InF₃ alone) and 0.33 eV (35%) for 4 reactions that form gaseous acetylacetonates. In the first two groups its values mostly lie above the enthalpies. On r²SCAN+rVV10's structures the four shares were 4, 8, 50 and 52% in HSE06-D3(BJ); 11, 10, 39 and 46% in rev-vdW-DF2; 43, 42, 41 and 53% in RPBE; 4, 5, 35 and 24% in ωB97M-V.", "Energies are electronic ones, extrapolated to no smearing, with no zero-point, thermal or entropy terms and no spin–orbit coupling. They hold for this slab and coverage, and the slab's size wasn't varied for this case.", "These are differences between minima. No barrier was calculated, nor any decomposition of the ligands, and each gas is the one written molecule, though some would condense or form larger ones."], "values": [{"quantity": "energy to take up the last ligand from its acid", "definition": "[the surface with 2 HCOO on its Hf atom and 2 F fewer] + HCOOH → [the surface with 3 HCOO on its Hf atom and 3 F fewer] + HF", "eV": {"r²SCAN+rVV10": -0.14, "HSE06-D3(BJ)": -0.25, "rev-vdW-DF2": -0.15, "RPBE": -0.06, "ωB97M-V": -0.17}, "agreement": "The 4 methods with dispersion agree on the sign, and span 0.11 eV, or 79% of r²SCAN+rVV10's value. RPBE, without dispersion, has the same sign as r²SCAN+rVV10."}, {"quantity": "energy for the atom to leave with its ligands", "definition": "[the surface with 3 HCOO on its Hf atom and 3 F fewer] → [the surface without its Hf atom and 4 F] + HfF(HCOO)₃", "eV": {"r²SCAN+rVV10": 3.78, "HSE06-D3(BJ)": 3.43, "rev-vdW-DF2": 2.97, "RPBE": 0.69, "ωB97M-V": 3.93}, "agreement": "The 4 methods with dispersion agree on the sign, and span 0.96 eV, or 25% of r²SCAN+rVV10's value. RPBE, without dispersion, has the same sign as r²SCAN+rVV10."}, {"quantity": "energy for the atom to leave as its plain halide", "definition": "[the starting surface] → [the surface without its Hf atom and 4 F] + HfF₄", "eV": {"r²SCAN+rVV10": 2.21, "HSE06-D3(BJ)": 1.61, "rev-vdW-DF2": 1.27, "RPBE": -0.78, "ωB97M-V": 2.27}, "agreement": "The 4 methods with dispersion agree on the sign, and span 1.00 eV, or 45% of r²SCAN+rVV10's value. RPBE, without dispersion, has the opposite sign to r²SCAN+rVV10."}, {"quantity": "energy of the whole removal from this site", "definition": "[the starting surface] + 3 HCOOH → [the surface without its Hf atom and 4 F] + HfF(HCOO)₃ + 3 HF", "eV": {"r²SCAN+rVV10": 2.59, "HSE06-D3(BJ)": 2.08, "rev-vdW-DF2": 1.89, "RPBE": 0.4, "ωB97M-V": 2.56}, "agreement": "The 4 methods with dispersion agree on the sign, and span 0.70 eV, or 27% of r²SCAN+rVV10's value. RPBE, without dispersion, has the same sign as r²SCAN+rVV10."}, {"quantity": "energy of the whole removal from the bulk crystal", "definition": "[one Hf atom's share of the bulk crystal] + 3 HCOOH → HfF(HCOO)₃ + 3 HF", "eV": {"r²SCAN+rVV10": 3.1, "HSE06-D3(BJ)": 2.86, "rev-vdW-DF2": 2.6, "RPBE": 1.67, "ωB97M-V": 3.07}, "agreement": "The 4 methods with dispersion agree on the sign, and span 0.50 eV, or 16% of r²SCAN+rVV10's value. RPBE, without dispersion, has the same sign as r²SCAN+rVV10."}], "notes": ["HSE06-D3(BJ), rev-vdW-DF2 and above all RPBE put the prepared surface below the rebuilt one, which shifts their values wherever only one side is rebuilt."], "states": {"about": "All of these are r²SCAN+rVV10's, unless a key names another method. An atom's number is its place in the cell, and a bonded neighbour is any atom within about 1.3 times the sum of the covalent radii. A slab's gap and edges are those of the whole thin slab at its k-points, surface states and underside included, so they aren't the material's own. Where a molecule has no bound empty level, its LUMO is a state of its box. The dipole is the whole cell's, and is positive where its positive end is on top. Numbers differ from state to state. Positions are those of the reacting atom, its ligands and their bonded neighbours, or of the atoms around a vacancy, with the vacuum along +z.", "each": [{"state": "the starting surface", "formula": "Hf₃₃F₁₃₂", "other_starts_relaxed_by_dft_lie_higher_by_eV": [0.09], "bonded_neighbours_Å": {"Hf161": "F165 1.88, F150 1.98, F163 2.03, F162 2.05, F144 2.06, F164 2.07"}, "bonds_that_tie_it_to_the_surface_Å": {"Hf161": [1.98, 2.03, 2.05, 2.06, 2.07]}, "bader_charges_e": {"Hf161": 2.91}, "gap_eV": {"r²SCAN+rVV10": 5.83, "HSE06-D3(BJ)": 7.43}, "band_edges_from_the_vacuum_eV": {"r²SCAN+rVV10": {"highest_filled": -10.15, "lowest_empty": -4.32}, "HSE06-D3(BJ)": {"highest_filled": -11.32, "lowest_empty": -3.89}}, "dipole_e_Å": 0.37, "positions_Å": "F144 2.66 -0.51 17.29; F150 2.11 -2.61 18.68; Hf161 2.89 -0.89 19.29; F162 3.44 1.08 19.09; F163 0.98 -0.21 19.30; F164 4.79 -1.47 18.71; F165 3.14 -1.11 21.14"}, {"state": "the surface with 2 HCOO on its Hf atom and 2 F fewer", "formula": "Hf₃₃C₂H₂O₄F₁₃₀", "other_starts_relaxed_by_dft_lie_higher_by_eV": [0.18, 0.23, 0.43], "bonded_neighbours_Å": {"Hf160": "F163 1.89, F162 2.06, F149 2.09, F161 2.10, F144 2.20, O166 2.13, O170 2.15"}, "bonds_that_tie_it_to_the_surface_Å": {"Hf160": [2.06, 2.09, 2.1, 2.2]}, "ligands'_bonds_to_metal_atoms_Å": ["HCOO: O164–Hf32 2.11, O166–Hf160 2.13", "HCOO: O168–Hf29 2.07, O170–Hf160 2.15"], "rise_from_its_starting_place_Å": 0.33, "bader_charges_e": {"Hf160": 2.9, "O164": -1.25, "O166": -1.27, "O168": -1.26, "O170": -1.24, "sum over the ligands": -1.29}, "gap_eV": {"r²SCAN+rVV10": 5.14, "HSE06-D3(BJ)": 6.53}, "dipole_e_Å": 0.63}, {"state": "the surface with 3 HCOO on its Hf atom and 3 F fewer", "formula": "Hf₃₃C₃H₃O₆F₁₂₉", "other_starts_relaxed_by_dft_lie_higher_by_eV": [0.06, 0.24, 0.29], "bonded_neighbours_Å": {"Hf160": "F143 1.88, F149 2.04, F161 2.11, F144 2.19, O173 2.16, O165 2.16, O169 2.17"}, "bonds_that_tie_it_to_the_surface_Å": {"Hf160": [2.04, 2.11, 2.19]}, "ligands'_bonds_to_metal_atoms_Å": ["HCOO: O163–Hf24 2.08, O165–Hf160 2.16", "HCOO: O167–Hf29 2.03, O169–Hf160 2.17", "HCOO: O171–Hf32 2.09, O173–Hf160 2.16"], "rise_from_its_starting_place_Å": 0.62, "bader_charges_e": {"Hf160": 2.87, "O163": -1.27, "O165": -1.25, "O167": -1.28, "O169": -1.25, "O171": -1.26, "O173": -1.26, "sum over the ligands": -1.97}, "gap_eV": {"r²SCAN+rVV10": 5.17, "HSE06-D3(BJ)": 6.55}, "band_edges_from_the_vacuum_eV": {"r²SCAN+rVV10": {"highest_filled": -8.82, "lowest_empty": -3.65}, "HSE06-D3(BJ)": {"highest_filled": -9.74, "lowest_empty": -3.19}}, "dipole_e_Å": 0.98, "positions_Å": "Hf24 2.96 2.46 17.81; Hf29 5.81 -2.02 16.89; Hf32 2.18 -4.01 17.06; F143 1.55 -1.66 21.32; F144 3.25 0.46 18.45; F149 2.06 -2.15 18.31; Hf160 2.64 -1.05 19.92; F161 0.87 -0.09 19.29; O163 2.86 2.62 19.88; C164 2.77 1.98 20.98; O165 2.66 0.75 21.12; H166 2.79 2.59 21.89; O167 5.90 -1.81 18.91; C168 5.80 -1.11 19.96; O169 4.72 -0.67 20.40; H170 6.73 -0.88 20.50; O171 2.78 -4.62 18.97; C172 3.42 -4.17 19.96; O173 3.56 -2.97 20.27; H174 3.91 -4.91 20.60"}, {"state": "HCOOH", "formula": "CH₂O₂", "bonded_neighbours_Å": {"H1": "O2 0.97"}, "bader_charges_e": {"H1": 0.59, "O4": -1.21}}, {"state": "HF", "formula": "HF", "bonded_neighbours_Å": {"H1": "F2 0.92"}, "bader_charges_e": {"H1": 0.72, "F2": -0.72}}, {"state": "the surface without its Hf atom and 4 F", "formula": "Hf₃₂F₁₂₈", "other_starts_relaxed_by_dft_lie_higher_by_eV": [0.29], "bonded_neighbours_Å": {"F144": "Hf24 1.88", "F149": "Hf32 1.87", "F160": "Hf29 1.87", "Hf24": "F144 1.88, F145 1.91, F123 2.11, F118 2.12, F132 2.16, F117 2.19, F133 2.23", "Hf25": "F143 1.87, F133 2.01, F119 2.02, F110 2.02, F124 2.04, F116 2.11", "Hf32": "F149 1.87, F111 2.06, F138 2.06, F135 2.07, F115 2.09, F140 2.13, F137 2.18", "Hf27": "8 F at 2.06 to 2.13"}, "gap_eV": {"r²SCAN+rVV10": 6.04, "HSE06-D3(BJ)": 7.61}, "dipole_e_Å": 0.0, "positions_Å": "Hf24 2.93 2.69 17.87; Hf25 -0.49 0.46 17.83; Hf27 2.47 -0.37 15.09; Hf32 2.19 -4.04 16.97; F144 3.65 1.93 19.43; F149 2.15 -3.84 18.83; F160 5.85 -2.02 18.85"}, {"state": "HfF(HCOO)₃", "formula": "HfC₃H₃O₆F", "other_starts_relaxed_by_dft_lie_higher_by_eV": [0.1], "bonded_neighbours_Å": {"Hf1": "F2 1.89, O7 2.16, O5 2.17, O11 2.17, O13 2.22, O3 2.22, O9 2.22, C12 2.54, C4 2.54, C8 2.54"}, "bader_charges_e": {"Hf1": 2.76, "F2": -0.69, "O3": -1.24, "O5": -1.23, "O7": -1.23, "O9": -1.24, "O11": -1.23, "O13": -1.25}, "homo_lumo_gap_eV": {"r²SCAN+rVV10": 5.79, "HSE06-D3(BJ)": 7.2}, "positions_Å": "Hf1 7.38 7.75 9.59; F2 6.46 6.53 10.70; O3 8.02 9.02 11.29; C4 7.10 9.83 11.01; O5 6.35 9.60 10.01; H6 6.95 10.73 11.62; O7 6.04 7.88 7.89; C8 6.57 6.86 7.34; O9 7.53 6.28 7.92; H10 6.19 6.49 6.38; O11 9.40 7.02 9.88; C12 9.86 7.90 9.10; O13 9.08 8.73 8.54; H14 10.94 7.95 8.90"}, {"state": "HfF₄", "formula": "HfF₄", "bonded_neighbours_Å": {"Hf1": "F5 1.89, F2 1.89, F4 1.89, F3 1.89"}, "bader_charges_e": {"Hf1": 2.78, "F5": -0.69}}]}, "run_times": ["r²SCAN+rVV10 relaxation in our DFT code, with the learned potential PET-MAD choosing the steps, 14 runs (160 to 174 atoms): 95 to 510 s each on 16 vCPUs (AMD EPYC, AMD EPYC 9755, Intel Xeon).", "r²SCAN+rVV10 single point in our DFT code, with a search for lower electronic states, 14 runs (160 to 174 atoms): 196 to 471 s each on 16 vCPUs (AMD EPYC, AMD EPYC 9755, Intel Xeon).", "search for low forms with the learned potential PET-MAD and D3(BJ), 9 runs (160 to 174 atoms): 2,491 to 6,477 s each on 16 vCPUs (AMD EPYC, Intel Xeon).", "search for low forms with the learned potential PET-MAD and D3(BJ) (165 atoms): 3,298 s on 32 vCPUs (AMD EPYC).", "rev-vdW-DF2 single point in our DFT code, with a search for lower electronic states, 5 runs (160 to 174 atoms): 113 to 369 s each on 16 vCPUs (AMD EPYC, AMD EPYC 9755, Intel Xeon).", "RPBE single point in our DFT code, with a search for lower electronic states, 5 runs (160 to 174 atoms): 76 to 244 s each on 16 vCPUs (AMD EPYC, AMD EPYC 9755, Intel Xeon).", "HSE06-D3(BJ) single point in our DFT code, with a search for lower electronic states, 2 runs (165 to 174 atoms): 26 to 33 s each on one H100.", "ωB97M-V single point in our DFT code, with a search for lower electronic states, 3 runs (165 to 174 atoms): 86 to 96 s each on one H100.", "HSE06-D3(BJ) single point in our DFT code, with a search for lower electronic states (171 atoms): 980 s on 16 vCPUs (AMD EPYC).", "a run of our DFT code that needed more memory (171 atoms): 2,190 s on 16 vCPUs (Intel Xeon).", "search for a molecule's low forms with the learned potential OrbMol-v2, 4 runs (2 to 14 atoms): 11 to 33 s each on 8 vCPUs (AMD EPYC, Intel Xeon).", "r²SCAN+rVV10 relaxation of a molecule in our DFT code, with the learned potential OrbMol-v2 choosing the steps, 5 runs (2 to 14 atoms): 12 to 52 s each on 16 vCPUs (AMD EPYC).", "r²SCAN+rVV10 single point of a molecule in our DFT code, with a search for lower electronic states, 3 runs (2 to 5 atoms): 32 to 57 s each on 8 vCPUs (AMD EPYC).", "rev-vdW-DF2 single point of a molecule in our DFT code, with a search for lower electronic states, 3 runs (2 to 5 atoms): 18 to 22 s each on 8 vCPUs (AMD EPYC).", "RPBE single point of a molecule in our DFT code, with a search for lower electronic states, 3 runs (2 to 5 atoms): 9 to 13 s each on 8 vCPUs (AMD EPYC).", "HSE06-D3(BJ) single point of a molecule in our DFT code, with a search for lower electronic states, 2 runs (2 to 5 atoms): 19 to 28 s each on 8 vCPUs (AMD EPYC).", "ωB97M-V single point of a molecule in our DFT code, with a search for lower electronic states, 2 runs (2 to 5 atoms): 66 to 72 s each on 8 vCPUs (AMD EPYC).", "HSE06-D3(BJ) single point in our DFT code, with a search for lower electronic states, 2 runs (160 atoms): 26 to 27 s each on one H200.", "ωB97M-V single point in our DFT code, with a search for lower electronic states, 2 runs (160 atoms): 71 to 72 s each on one H200.", "r²SCAN+rVV10 single point of a molecule in our DFT code, with a search for lower electronic states, 2 runs (14 atoms): 49 to 75 s each on 16 vCPUs (AMD EPYC, Intel Xeon).", "rev-vdW-DF2 single point of a molecule in our DFT code, with a search for lower electronic states (14 atoms): 38 s on 16 vCPUs (AMD EPYC).", "RPBE single point of a molecule in our DFT code, with a search for lower electronic states (14 atoms): 20 s on 16 vCPUs (AMD EPYC).", "HSE06-D3(BJ) single point of a molecule in our DFT code, with a search for lower electronic states, 2 runs (5 to 14 atoms): 11 to 12 s each on one H200.", "ωB97M-V single point of a molecule in our DFT code, with a search for lower electronic states (14 atoms): 36 s on one H200.", "ωB97M-V single point of a molecule in our DFT code, with a search for lower electronic states (5 atoms): 17 s on one H100.", "r²SCAN+rVV10 single point of the bulk crystal in our DFT code, with a search for lower electronic states (30 atoms): 32 s on 16 vCPUs (AMD EPYC).", "rev-vdW-DF2 single point of the bulk crystal in our DFT code, with a search for lower electronic states (30 atoms): 13 s on 16 vCPUs (AMD EPYC).", "RPBE single point of the bulk crystal in our DFT code, with a search for lower electronic states (30 atoms): 12 s on 16 vCPUs (AMD EPYC).", "HSE06-D3(BJ) single point of the bulk crystal in our DFT code, with a search for lower electronic states (30 atoms): 26 s on one H200.", "ωB97M-V single point of the bulk crystal in our DFT code, with a search for lower electronic states (30 atoms): 43 s on one H200."]}